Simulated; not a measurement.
{"formula": "Hf2NiPdCu2In2", "space_group": "P-4m2", "property": "Bader charges", "method": {"name": "r²SCAN, with Bader's analysis of the density", "program": "our DFT code", "known_error": "In our tests on over 100 crystals, our DFT code's and VASP's mean charges of an element differed by 0.01 e in the median, and by about 0.3 e at most, in perchlorates, where our DFT code's match a calculation with all the electrons."}, "notes": ["Sites are numbered by element in the order of the structure's list, and are given only where an element's atoms differ by 0.05 e or more.", "A Bader charge is not an oxidation state: in a salt it's usually smaller, and in an alloy it also counts how the atoms share the space.", "Our own script averages the atoms' charges, and gives any maximum of the density on a bond between two like atoms of a non-metal or metalloid to those atoms.", "Electrons between the atoms, as in an electride, count as an atom's unless the density has a maximum there.", "The values leave out spin–orbit coupling."], "structure": {"cell": {"a": 4.484, "c": 6.434}, "sites": [["Hf", "2g", 0, 0.5, 0.2398], ["Ni", "1a", 0, 0, 0], ["Pd", "1c", 0.5, 0.5, 0.5], ["Cu", "1b", 0.5, 0.5, 0], ["Cu", "1d", 0, 0, 0.5], ["In", "2g", 0, 0.5, 0.7566]], "relaxed_in": "r²SCAN", "starting_structure": "a calculated one from the Open Quantum Materials Database"}, "values": {"mean_charges_e": {"Hf": 1.55, "Ni": -0.92, "Pd": -1.19, "Cu": -0.56, "In": 0.06}, "charges_of_unlike_sites_e": {"Cu1": -0.61, "Cu2": -0.52}, "mean_basin_volumes_Å3": {"Hf": 14.0, "Ni": 16.0, "Pd": 19.8, "Cu": 15.0, "In": 17.8}}, "ground_state": {"method": "r²SCAN", "program": "our DFT code", "energy_above_hull_meV_per_atom": 18, "magnetic_order": "none"}, "run_times": {"this_property": ["Our DFT code, r²SCAN single point with Bader charges (8 atoms, 640 k-points): 36 s on 4 vCPUs (AMD EPYC)."]}}